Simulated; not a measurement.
{"formula": "ScMnC", "space_group": "C2/m", "property": "magnetic ground state among collinear orders", "method": {"name": "r²SCAN", "program": "dft", "known_error": "On metals of V to Ni other than oxides and halides in our tests, it told rightly whether a magnet has a net moment or is an antiferromagnet in 82 of 96, made strong magnets' net moments 14% too large on average, and gave moments to 13 of 22 that have no magnetic order. Its competing phases and elements may have used any of our builds. Put on one zero, their energies agreed within 0.13 meV per atom in nine of ten, but about one magnetic run in fifty ended in another state."}, "notes": ["The moments are spins alone, and a site's is that within a sphere whose radius is about 0.4 of its atom's shortest bond.", "Plain r²SCAN's moments in the antiferromagnetic metals that we tested were about right where the measured ones are large, but 1 to 2 μB too high where those are about 2 μB or less. Plain r²SCAN also gives moments, small or large, to many metals that have no magnetic order."], "caution": "Some of these results are doubtful; see the notes after them.", "values": {"magnetic_order": "antiferromagnetic", "kind_of_order_is_decided_in_this_method": true, "net_moment_μB_per_formula_unit": 0.0, "site_moments_μB": {"Sc": [0.09, -0.09], "Mn": [2.17, -2.17], "C": [0.1, -0.1]}, "list_of_orders": [{"order": "the ground state's order (spins opposed in all of the Mn–Mn pairs at 2.46 Å, none at 2.80 Å and all at 4.83 Å)", "energy_meV_per_magnetic_atom": -44}, {"order": "spins opposed in all of the Mn–Mn pairs at 2.46 Å, none at 2.80 Å and none at 4.83 Å", "energy_meV_per_magnetic_atom": -37}, {"order": "spins opposed in none of the Mn–Mn pairs at 2.46 Å, none at 2.80 Å and all at 4.83 Å (1.7 μB on Mn)", "energy_meV_per_magnetic_atom": -18.6}, {"order": "parallel spins (1.6 μB on Mn)", "energy_meV_per_magnetic_atom": 0}]}, "structure": {"cell": {"a": 8.913, "b": 3.095, "c": 6.113, "beta": 121.81}, "sites": [["Sc", "4i", 0.0751, 0, 0.3546], ["Mn", "4i", 0.3227, 0, 0.9236], ["C", "4i", 0.3177, 0, 0.2749]], "relaxed_in": "r²SCAN", "starting_structure": "a calculated one from the Alexandria database"}, "ground_state": {"method": "r²SCAN", "program": "dft", "energy_above_hull_meV_per_atom": 137}, "notes_on_the_results": {"notes": ["By their coarse meshes of k-points, the list's energies can be several meV off.", "Spins are opposed in all of the Mn–Mn pairs at 2.49 Å and in none at 2.78 Å. The spins form alternating (010) layers, 1.5 Å apart.", "This is the lowest state found from 19 collinear starts. The list's distances and energies, per Mn, are from rougher runs with fewer k-points, on the structure relaxed from parallel spins. With the two compared states relaxed and with the full k-points, this state lies 69 meV per Mn below parallel spins. The list leaves out further states, from +51 up."]}}